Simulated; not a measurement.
{"formula": "Mg3BN3", "space_group": "P6_3/m", "property": "relaxed structure and formation energy", "method": {"name": "r²SCAN", "program": "dft", "known_error": "On compounds other than oxides and halides in our tests, it missed measured formation enthalpies by 0.06 eV per atom and volumes by 1.6% on average. Its competing phases and elements may have used any of our builds. Put on one zero, their energies agreed within 0.13 meV per atom in nine of ten, but about one magnetic run in fifty ended in another state."}, "notes": ["A learned potential took the relaxation's first steps, and DFT finished it. No distortion of lower symmetry was looked for, except any that an order of spins or orbitals brings, so the crystal may be unstable against one.", "The hull is built from a list of measured and predicted phases of these elements, in the same method. Most of those were relaxed by a learned potential and then loosely by DFT, which in a few left the potential's cell as it was.", "The formation energy is relative to hcp Mg, α-rhombohedral B and N₂ molecules.", "The gap in r²SCAN is typically 20 to 30% too narrow, by our tests."], "structure": {"cell": {"a": 6.036, "c": 4.474}, "sites": [["Mg", "6h", 0.3537, 0.0777, 0.25], ["B", "2c", "1/3", "2/3", 0.25], ["N", "6h", 0.0981, 0.6915, 0.25]], "relaxed_in": "r²SCAN", "before_relaxation": {"source": "a calculated one from the Alexandria database", "space_group": "P6_3/m", "cell": {"a": 6.081, "c": 4.516}, "sites": [["Mg", "6h", 0.3541, 0.0794, 0.25], ["B", "2c", "1/3", "2/3", 0.25], ["N", "6h", 0.099, 0.6917, 0.25]]}}, "values": {"formation_energy_eV_per_atom": -1.013, "energy_above_hull_meV_per_atom": 40, "cohesive_energy_eV_per_atom": 4.68, "band_gap_eV": 2.59, "gap_is_direct": false, "least_direct_gap_eV": 3.08, "density_g_per_cm3": 2.96, "volume_Å3_per_atom": 10.08, "magnetic_order": "none", "dimensions_of_bonding": 3, "is_polar": false, "nearest_neighbours_Å": {"B–N": 1.5, "Mg–N": 2.05}, "neighbours": {"Mg": "5 N at 2.05 to 2.25 Å", "B": "3 N at 1.50 Å", "N": "1 B at 1.50 Å and 5 Mg at 2.05 to 2.25 Å"}, "shortest_distances_of_other_pairs_Å": {"Mg–B": 2.42, "Mg–Mg": 2.96}, "lowest_mixture_of_other_formulas": [{"formula": "Mg3N2", "space_group": "Ia-3", "share_of_atoms": 0.714, "formation_energy_eV_per_atom": -0.922, "structure_is_from": "the Materials Project"}, {"formula": "BN", "space_group": "P6_3/mmc", "share_of_atoms": 0.286, "formation_energy_eV_per_atom": -1.379, "structure_is_from": "the Materials Project"}], "energy_above_that_mixture_meV_per_atom": 40}, "measured": ["Measured on Mg3BN3 (hexagonal, Mg3BN3(I), low-pressure phase, P63/mmc): density 2.39 g/cm³.", "Measured on Mg3BN3 (tetragonal, high-pressure phase): density 2.8 g/cm³ (calculated from lattice parameters).", "Measured on Mg3BN3 (P63/mmc): volume 12.46 Å³/atom (diffraction)."], "notes_on_the_results": {"notes": ["Through its 5 N, Mg shares edges with 6 Mg and 1 B, and corners with 8 Mg (Mg–N–Mg 89 to 166°) and 3 B. Through its 3 N, B shares edges with 3 Mg, and corners with 9 Mg.", "Another structure of this formula, a measured one (COD 1511235) in space group P6_3/mmc, lies 24 meV per atom below the crystal. That structure has a formation energy of −1.036 eV per atom and 12.4 Å³ per atom, and is listed with 14 atoms in its primitive cell. On its own mesh of k-points, that structure's gap is 1.8 eV in r²SCAN.", "The relaxed crystal is itself among the listed phases, one built by analogy.", "No moments survive from a start with parallel spins.", "The band gap is indirect, from a point near k = (0.33, 0.33, 0.33) to Γ. The least direct gap lies at Γ. Here k is in the reciprocal axes of the conventional cell."]}, "run_times": {"relaxation_and_ground_state": ["The learned potential PET-MAD, first guess at the structure, which DFT may not use (14 atoms): 10 s on 4 vCPUs (AMD EPYC).", "r²SCAN single point, 2 runs (14 atoms): 6 s (80 k-points, spin-polarised) and 7 s (324 k-points) on 4 vCPUs (AMD EPYC).", "r²SCAN relaxation (14 atoms, 80 k-points, 5 steps): 8 s on 4 vCPUs (AMD EPYC).", "r²SCAN single point with band energies, 3 runs (14 atoms, 80 k-points): from 8 s (bands at 44 k-points) to 9 s (bands at 78 k-points) on 4 vCPUs (AMD EPYC), summing to 25 s.", "Together these used 3.7 vCPU-minutes."]}}